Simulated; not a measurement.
{"formula": "Sr3CdO4", "space_group": "Cmmm", "property": "spin–orbit splittings at the band edges", "method": {"name": "r²SCAN with spin–orbit coupling", "program": "dft", "known_error": "In our tests on 11 semiconductors with no atom heavier than tellurium, r²SCAN's split-off energies were typically 5% under the measured ones (in Carrier and Wei, arXiv:cond-mat/0403409), while its gaps are usually too narrow, and its spin splittings have had only one test against measurement (Sakano et al., arXiv:1205.3005)."}, "notes": ["The bands, and so the gap, were made self-consistent with spin–orbit coupling, with no atom moved.", "The crystal has an inversion, which with time reversal keeps every level twofold, so no band's spins are split.", "Coordinates of k are in the reciprocal axes of the conventional cell.", "The remaining notes are on the crystal's structure and ground state.", "The gap in r²SCAN is typically 20 to 30% too narrow, by our tests."], "caution": "The crystal's structure or ground state is in some doubt; see the notes after the results.", "values": {"r²SCAN_gap_without_the_coupling_eV": 2.7, "r²SCAN_gap_with_the_coupling_eV": 2.7, "valence_top_at": "zone-boundary point k = (0.5, 0.5, 0.5)", "conduction_bottom_at": "Γ", "valence_spin_splitting_meV": 0, "valence_spin_splitting_coefficient_α_eV_Å": 0, "conduction_spin_splitting_meV": 0, "conduction_spin_splitting_coefficient_α_eV_Å": 0}, "structure": {"cell": {"a": 7.091, "b": 10.095, "c": 3.584}, "sites": [["Sr", "2a", 0, 0, 0], ["Sr", "4f", 0.25, 0.25, 0.5], ["Cd", "2b", 0.5, 0, 0], ["O", "4h", 0.2579, 0, 0.5], ["O", "4i", 0, 0.2512, 0]], "relaxed_in": "r²SCAN", "starting_structure": "a calculated one from the Alexandria database"}, "ground_state": {"method": "r²SCAN", "program": "dft", "energy_above_hull_meV_per_atom": 30, "magnetic_order": "none"}, "notes_on_the_results": {"notes": ["Without the coupling, neither edge is a threefold level that lies clear of the other bands, so no split-off energy is given.", "The remaining notes are on the crystal's structure and ground state.", "Learned potentials relaxed some other structures of this formula and put them higher, and DFT didn't calculate them, so one may still be lower."]}, "run_times": {"this_property": ["r²SCAN+SOC single point with band energies (8 atoms, 80 k-points, with a search for the band edges over many further k-points): 10 s on 16 vCPUs (Intel Xeon)."]}}